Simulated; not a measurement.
{"property": "hyperfine couplings of a paramagnetic defect, as ESR and ENDOR would see them", "host": "Hf₀.₅Zr₀.₅O₂ in hafnia's polar orthorhombic form, with Hf and Zr in alternate (001) planes", "formula": "HfZrO4", "defect": "Mg on a site of Hf next to an interstitial H", "symbol": "Mg_Hf–H_i", "charge": 0, "spin_S": "1/2", "method": "Every coupling is calculated by DFT, and not measured, in the plane-wave PAW program VASP 6.6.1 (a patched build), with the tensors as in Szász, Hornos, Marsman and Gali (Phys. Rev. B 88, 075202). Each is under its method's name: the screened hybrid HSE06; DD-PBE0, an unscreened hybrid with a share of 1/ε∞ = 0.205 of exact exchange (with ε∞ from r²SCAN in our DFT code); the meta-GGA r²SCAN; or the GGA PBEsol. With less exact exchange a trapped carrier tends to spread further. The cell has 144 sites, on r²SCAN's lattice from our DFT code, with the Γ point alone, a cutoff of 405 eV and the PAW files H, Hf_sv, Mg_pv, O and Zr_sv_GW. The starting structure and the spin came from an earlier search over sites, shapes and spins, in r²SCAN and HSE06 in our DFT code. HSE06 relaxed it at that spin, aiming at forces under 0.05 eV/Å. Each method was then made self-consistent at that one structure and spin, from HSE06's orbitals. The contact term includes VASP's perturbative term for the core's polarisation at O, which VASP finds with a GGA's potential in every method. It leaves out the frozen core's polarisation at Hf, Mg and Zr. No quadrupole coupling is given for Hf, as the field gradient there depends too much on the PAW file or on spin–orbit coupling. The calculation is scalar-relativistic, with no spin–orbit coupling, and so has no g shift and no orbital term. It has no vibrations either. Nuclear spins, moments and abundances are from EasySpin's table, after Stone (IAEA INDC(NDS)-0658 and 0650).", "lab_check": "For nuclei other than transition-metal guests' own, the method passed its check against 73 measured couplings of 45 centres: HSE06's median error in a coupling's size was 7%, with 65 within 30%. DD-PBE0's was 7%, r²SCAN's 10% and PBEsol's 19%. HSE06's median error in 16 measured quadrupole couplings' sizes was 8%, and 58 of 71 centres had the point group of their source's model. Signs weren't checked, and many of the measured values were read from abstracts or from others' tables. Another 8 measured centres have no finished calculation.", "known_error": "In tests in HSE06 on a few centres, the largest coupling of the atom with the most spin changed by up to 7% in a cell twice as large (5 centres, in SiC, AlN, Si₃N₄ and HfO₂), by up to 3% with a higher cutoff and finer grids (9 centres), and by under 1% when relaxed further (10). In the first two of those tests, weaker couplings changed by up to 11% and 6%. All of those were at the Γ point. For five more centres in smaller cells of InGaZnO₄, In₂O₃ and ZnO, three of them at a mean-value point, the higher cutoff and finer grids changed none by over 4%. In narrower gaps the spin reaches further, and the errors are larger: for Se⁺ in Si, in PBEsol, 512 sites on a mesh changed the nearest Si's coupling by about 20%, and a weaker one by over a factor of two. Each PAW file was tested on a few small radicals or free ions, against all-electron X2C in PySCF in the same functional, with the coupling's operator by our own code. Each isotope below has VASP's error in a for the worst test with s-like spin, and for the worst with pure p or d spin, whose a comes from polarisation alone, where there was such a test. Those errors are percentages of the all-electron HSE06 value, and a positive one lies on the side away from zero. With p or d spin, much of r²SCAN's and PBEsol's difference from HSE06 in a is this error in the core's treatment, so b and the atoms' spins compare the functionals more fairly. The field gradients weren't tested in that way. Quadrupole couplings of B, Zn, Ga, Ge and In may be somewhat off. Searching 61 defects again, with three times the random moves, found a lower state at 7 of their 183 stable charges (4%).", "definitions": "Couplings are for H = S·A·I, with the state's whole spin S, and include the sign of the isotope's magnetic moment. The isotropic part a is the contact term. The axial part b is half of the dipolar principal value of largest size, so an axial tensor has a + 2b along its axis and a − b across it. At g = 2, 28.0 MHz splits a line by 1 mT. Vzz is the electric field gradient's principal value of largest size, and η is |Vxx − Vyy|/|Vzz|. In the methods other than HSE06, b and Vzz are from the principal values whose axes lie nearest to HSE06's. An atom's spin is the net spin, in electrons, of all the space that is nearer to it than to any other atom, so a vacancy's is shared among its neighbours. The parts by angular momentum are those within its PAW sphere, which misses much of a diffuse orbital and can take in some of a neighbour's. Places are in Å from the defect's middle. They and the axes are in the Cartesian frame of the primitive cell below. A small v is a vacancy.", "notes": ["In the search this charge was never the lowest, at any Fermi level in the gap, so it would be seen only out of equilibrium, as after light or irradiation.", "A small a of Zr is rough, and wasn't used in finding the point group. The couplings were calculated with VASP's fine grid doubled. "], "structure_in_HSE06": {"in_words": "One Mg lies on a 7-fold site of Hf, with 7 O at 2.06 to 2.36 Å and 1 H at 2.14 Å. One H lies between the sites, with 1 O at 0.98 Å. Those two atoms are 2.14 Å apart.", "atoms_as_element_x_y_z_spin": ["Mg 0.21 0.26 -1.01 0.00", "H -0.21 -0.26 1.01 0.00", "O 0.56 -0.87 1.02 0.00", "O -1.23 1.04 0.37 0.00", "O 1.26 1.55 -2.23 0.00", "O -0.79 -1.47 -1.65 0.85", "O 1.81 -0.96 -1.70 0.04", "O 1.41 1.46 0.37 0.00", "O -1.98 -1.64 0.93 0.00", "O -1.50 1.16 -2.23 0.01", "Zr -0.26 -2.71 1.68 0.00", "O -1.46 1.07 2.91 0.00", "Zr -2.84 0.09 1.62 0.00", "Zr -0.20 2.44 1.60 0.00", "Zr 2.46 0.14 1.63 0.00", "O -0.78 -1.61 3.47 0.00", "O 1.16 1.46 2.91 0.00"]}, "spin_on_all_atoms_by_element": {"HSE06": {"H": 0.0, "Hf": -0.01, "Mg": -0.01, "O": 1.03, "Zr": -0.02}, "DD-PBE0": {"H": 0.0, "Hf": -0.01, "Mg": -0.01, "O": 1.03, "Zr": -0.02}, "r²SCAN": {"H": 0.0, "Hf": -0.01, "Mg": -0.01, "O": 1.03, "Zr": -0.02}, "PBEsol": {"H": 0.0, "Hf": -0.01, "Mg": 0.0, "O": 1.03, "Zr": -0.02}}, "isotopes": {"¹H": {"I": "1/2", "γ/2π_MHz/T": 42.577, "natural_abundance_percent": 99.9885, "tests_on_radicals": {"with s-like spin": {"all_electron_a_in_HSE06_MHz": 1440, "VASP's_error_percent": {"HSE06": 0, "r²SCAN": 1, "PBEsol": 0}}}}, "²⁵Mg": {"I": "5/2", "γ/2π_MHz/T": -2.608, "Q_barn": 0.199, "natural_abundance_percent": 10.0, "tests_on_radicals": {"with s-like spin": {"all_electron_a_in_HSE06_MHz": -177, "VASP's_error_percent": {"HSE06": 0, "r²SCAN": -6, "PBEsol": 0}}, "VASP's_error_in_b_in_HSE06_percent": 1}}, "¹⁷O": {"I": "5/2", "γ/2π_MHz/T": -5.774, "Q_barn": -0.0256, "natural_abundance_percent": 0.038, "tests_on_radicals": {"with s-like spin": {"all_electron_a_in_HSE06_MHz": -275, "VASP's_error_percent": {"HSE06": 3, "r²SCAN": 15, "PBEsol": 6}}, "with pure p spin": {"all_electron_a_in_HSE06_MHz": -58.8, "VASP's_error_percent": {"HSE06": 5, "r²SCAN": 69, "PBEsol": 19}}, "VASP's_error_in_b_in_HSE06_percent": 2}}, "¹⁷⁷Hf": {"I": "7/2", "γ/2π_MHz/T": 1.728, "Q_barn": 3.37, "natural_abundance_percent": 18.6, "tests_on_radicals": {"with pure d spin": "none", "with s-like spin": {"all_electron_a_in_HSE06_MHz": 511, "VASP's_error_percent": {"HSE06": 10, "r²SCAN": 10, "PBEsol": 12}}, "VASP's_error_in_b_in_HSE06_percent": -7}}, "⁹¹Zr": {"I": "5/2", "γ/2π_MHz/T": -3.975, "Q_barn": -0.176, "natural_abundance_percent": 11.22, "tests_on_radicals": {"with pure d spin": {"all_electron_a_in_HSE06_MHz": 241, "VASP's_error_percent": {"HSE06": 16, "r²SCAN": 58}}, "with s-like spin": {"all_electron_a_in_HSE06_MHz": -255, "VASP's_error_percent": {"HSE06": -12, "r²SCAN": -9, "PBEsol": -10}}, "VASP's_error_in_b_in_HSE06_percent": 0}}}, "about_the_shells": "No symmetry was imposed on the runs. The approximate point group has those of the crystal's operations that keep the nearby atoms within 0.07 Å (0.2 Å in a flexible network, if its bonds match), and the main spins and their couplings within 15%, in HSE06 or on a mesh if one was run. Spins and tensors are averaged over it, since the supercell and its k-point often have less symmetry than the defect. Where they split like nuclei by more than that, the group found is too low. A shell is the nuclei of one element that lie about as far from the defect's middle and whose principal values match within about 5% of the largest, by symmetry or by chance. Its values are their mean, and its place, neighbours and axis are those of one of them. Only the defect's own atoms, those with the most spin and the most strongly coupled are given, and none that lies nearly as close to the defect's image in the next cell. The values are for one frozen structure, whose spin can be gathered on fewer atoms than ESR finds. A real centre that hops or tunnels between like distortions shows their average, and one on another of the host's sites may differ.", "approximate_point_group": "C1", "shells": [{"nucleus": "¹H", "count": 1, "role": "the defect's own", "place_Å": "-0.21 -0.26 1.01", "from_the_nearest_atom_with_the_most_spin_Å": 2.98, "neighbours": "1 O at 0.98 Å, 1 Mg at 2.14 Å and 1 Zr at 2.54 Å", "spin_on_each_atom": {"HSE06": 0.0, "DD-PBE0": 0.0, "r²SCAN": 0.0, "PBEsol": 0.0}, "isotropic_a_MHz": {"HSE06": -0.25, "DD-PBE0": -0.25, "r²SCAN": -0.33, "PBEsol": -0.32}, "axial_b_MHz": {"HSE06": 2.35, "DD-PBE0": 2.3, "r²SCAN": 2.15, "PBEsol": 1.76}, "principal_values_in_HSE06_MHz": [4.46, -3.05, -2.16], "axis_of_b_in_HSE06": "0.16 0.43 0.89"}, {"nucleus": "²⁵Mg", "count": 1, "role": "the defect's own", "place_Å": "0.21 0.26 -1.01", "from_the_nearest_atom_with_the_most_spin_Å": 2.1, "neighbours": "7 O at 2.06 to 2.36 Å and 1 H at 2.14 Å", "spin_on_each_atom": {"HSE06": -0.005, "DD-PBE0": -0.005, "r²SCAN": -0.005, "PBEsol": -0.004}, "spin_in_its_sphere_in_HSE06": {"s": -0.001, "p": -0.001, "d": -0.001}, "isotropic_a_MHz": {"HSE06": 2.85, "DD-PBE0": 2.8, "r²SCAN": 2.79, "PBEsol": 2.71}, "axial_b_MHz": {"HSE06": -0.25, "DD-PBE0": -0.24, "r²SCAN": -0.18, "PBEsol": -0.17}, "principal_values_in_HSE06_MHz": [3.09, 3.09, 2.36], "axis_of_b_in_HSE06": "0.46 0.84 0.29", "quadrupole_coupling_eQVzz/h_MHz": {"HSE06": 7.08, "DD-PBE0": 7.06, "r²SCAN": 7.29, "PBEsol": 6.98}, "η_in_HSE06": 0.35}, {"nucleus": "¹⁷O", "count": 1, "role": "the one with the most spin in HSE06", "place_Å": "-0.79 -1.47 -1.65", "neighbours": "1 Mg at 2.10 Å, 1 Hf at 2.27 Å and 1 Zr at 2.27 Å", "spin_on_each_atom": {"HSE06": 0.849, "DD-PBE0": 0.827, "r²SCAN": 0.77, "PBEsol": 0.622}, "spin_in_its_sphere_in_HSE06": {"s": 0.012, "p": 0.679}, "isotropic_a_MHz": {"HSE06": -46.9, "DD-PBE0": -43.0, "r²SCAN": -92.5, "PBEsol": -24.3}, "core's_part_of_a_in_HSE06_MHz": 107, "axial_b_MHz": {"HSE06": -126, "DD-PBE0": -123, "r²SCAN": -116, "PBEsol": -91.5}, "principal_values_in_HSE06_MHz": [-298, 79.7, 78.2], "axis_of_b_in_HSE06": "0.78 -0.50 0.37", "quadrupole_coupling_eQVzz/h_MHz": {"HSE06": -14.5, "DD-PBE0": -14.1, "r²SCAN": -13.0, "PBEsol": -9.76}, "η_in_HSE06": 0.04}, {"nucleus": "¹⁷O", "count": 1, "place_Å": "-3.32 -0.94 -1.63", "from_the_nearest_atom_with_the_most_spin_Å": 2.59, "neighbours": "2 Hf at 2.02 to 2.22 Å and 1 Zr at 2.17 Å", "spin_on_each_atom": {"HSE06": 0.071, "DD-PBE0": 0.078, "r²SCAN": 0.092, "PBEsol": 0.118}, "spin_in_its_sphere_in_HSE06": {"s": 0.002, "p": 0.064}, "isotropic_a_MHz": {"HSE06": -14.2, "DD-PBE0": -13.5, "r²SCAN": -18.4, "PBEsol": -10.0}, "core's_part_of_a_in_HSE06_MHz": 10.5, "axial_b_MHz": {"HSE06": -12.5, "DD-PBE0": -13.6, "r²SCAN": -15.7, "PBEsol": -18.6}, "principal_values_in_HSE06_MHz": [-39.2, -1.75, -1.53], "axis_of_b_in_HSE06": "1.00 0.05 -0.01", "quadrupole_coupling_eQVzz/h_MHz": {"HSE06": 1.87, "DD-PBE0": 1.84, "r²SCAN": 1.77, "PBEsol": 1.74}, "η_in_HSE06": 0.71}, {"nucleus": "¹⁷O", "count": 1, "place_Å": "1.81 -0.96 -1.70", "from_the_nearest_atom_with_the_most_spin_Å": 2.65, "neighbours": "1 Hf at 2.00 Å, 1 Zr at 2.10 Å and 1 Mg at 2.13 Å", "spin_on_each_atom": {"HSE06": 0.043, "DD-PBE0": 0.05, "r²SCAN": 0.07, "PBEsol": 0.107}, "spin_in_its_sphere_in_HSE06": {"s": 0.001, "p": 0.039}, "isotropic_a_MHz": {"HSE06": -8.64, "DD-PBE0": -8.67, "r²SCAN": -13.0, "PBEsol": -7.92}, "core's_part_of_a_in_HSE06_MHz": 6.28, "axial_b_MHz": {"HSE06": -7.69, "DD-PBE0": -8.82, "r²SCAN": -11.8, "PBEsol": -16.7}, "principal_values_in_HSE06_MHz": [-24.0, -1.07, -0.82], "axis_of_b_in_HSE06": "0.93 0.36 0.00", "quadrupole_coupling_eQVzz/h_MHz": {"HSE06": -0.99, "DD-PBE0": -0.94, "r²SCAN": -0.85, "PBEsol": -0.05}, "η_in_HSE06": 0.74}, {"nucleus": "¹⁷⁷Hf", "count": 1, "place_Å": "-2.56 -2.64 -0.86", "from_the_nearest_atom_with_the_most_spin_Å": 2.27, "neighbours": "7 O at 2.02 to 2.27 Å", "spin_on_each_atom": {"HSE06": -0.011, "DD-PBE0": -0.011, "r²SCAN": -0.012, "PBEsol": -0.009}, "spin_in_its_sphere_in_HSE06": {"p": -0.001, "d": -0.011}, "isotropic_a_MHz": {"HSE06": -15.0, "DD-PBE0": -14.6, "r²SCAN": -15.1, "PBEsol": -12.6}, "axial_b_MHz": {"HSE06": -0.62, "DD-PBE0": -0.57, "r²SCAN": -0.52, "PBEsol": -0.31}, "principal_values_in_HSE06_MHz": [-16.2, -14.8, -13.9], "axis_of_b_in_HSE06": "0.77 0.61 -0.21"}, {"nucleus": "¹⁷O", "count": 1, "place_Å": "-1.95 -1.60 -4.17", "from_the_nearest_atom_with_the_most_spin_Å": 2.78, "neighbours": "2 Zr at 2.05 to 2.14 Å and 1 Hf at 2.15 Å", "spin_on_each_atom": {"HSE06": 0.022, "DD-PBE0": 0.023, "r²SCAN": 0.025, "PBEsol": 0.028}, "spin_in_its_sphere_in_HSE06": {"s": 0.001, "p": 0.02}, "isotropic_a_MHz": {"HSE06": -5.41, "DD-PBE0": -5.13, "r²SCAN": -6.12, "PBEsol": -3.96}, "core's_part_of_a_in_HSE06_MHz": 3.29, "axial_b_MHz": {"HSE06": -4.21, "DD-PBE0": -4.38, "r²SCAN": -4.66, "PBEsol": -4.78}, "principal_values_in_HSE06_MHz": [-13.8, -1.25, -1.15], "axis_of_b_in_HSE06": "0.36 -0.02 0.93", "quadrupole_coupling_eQVzz/h_MHz": {"HSE06": 2.22, "DD-PBE0": 2.18, "r²SCAN": 2.07, "PBEsol": 1.91}, "η_in_HSE06": 0.73}, {"nucleus": "⁹¹Zr", "count": 1, "place_Å": "-0.18 -2.61 -3.52", "from_the_nearest_atom_with_the_most_spin_Å": 2.27, "neighbours": "7 O at 2.02 to 2.28 Å", "spin_on_each_atom": {"HSE06": -0.01, "DD-PBE0": -0.01, "r²SCAN": -0.011, "PBEsol": -0.009}, "spin_in_its_sphere_in_HSE06": {"s": -0.002, "d": -0.008}, "isotropic_a_MHz": {"HSE06": 8.72, "DD-PBE0": 8.11, "r²SCAN": 7.73, "PBEsol": 6.71}, "axial_b_MHz": {"HSE06": 0.24, "DD-PBE0": 0.25, "r²SCAN": 0.28, "PBEsol": 0.33}, "principal_values_in_HSE06_MHz": [9.19, 8.56, 8.41], "axis_of_b_in_HSE06": "0.91 -0.39 0.17", "quadrupole_coupling_eQVzz/h_MHz": {"HSE06": -34.9, "DD-PBE0": -34.4, "r²SCAN": -32.9, "PBEsol": -30.1}, "η_in_HSE06": 0.52}], "agreement_between_methods": {"about": "Each is against HSE06. The overlap is 1 − Σ|s − s′|/Σ(|s| + |s′|) over all atoms, and is 1 where their spins are the same. The counts and the mean are over the shells above that have a principal value of 5 MHz or more in HSE06, and the mean is of the changes' sizes, in the principal value whose axis lies nearest to that of HSE06's largest. DD-PBE0 has nearly HSE06's share of exact exchange in this host, so their agreement is little test.", "DD-PBE0": {"overlap_of_the_atoms'_spins": 0.98, "shells_with_the_same_sign_of_a": "6 of 6", "same_strongest_shell": true, "mean_change_in_the_largest_principal_value_percent": 4}, "r²SCAN": {"overlap_of_the_atoms'_spins": 0.92, "shells_with_the_same_sign_of_a": "6 of 6", "same_strongest_shell": true, "mean_change_in_the_largest_principal_value_percent": 18}, "PBEsol": {"overlap_of_the_atoms'_spins": 0.78, "shells_with_the_same_sign_of_a": "6 of 6", "same_strongest_shell": true, "mean_change_in_the_largest_principal_value_percent": 27}}, "host_crystal": {"space_group": "Pc", "primitive_cell_Å": ["0.0000 5.0511 0.0000", "-0.0077 0.0000 5.0781", "5.2654 0.0000 -0.0080"], "supercell_matrix": [[-2, 1, -1], [1, -2, -1], [-1, -2, 1]], "nearest_image_Å": 12.5}, "run_times": ["a rough start in PBEsol or PBEsol+U, an HSE06 relaxation, and the couplings in HSE06 and then in the three other methods, in VASP (145 atoms): 9,967 s on 16 vCPUs (Intel Xeon)."]}